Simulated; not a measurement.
{"formula": "LaTiSbO6", "space_group": "P-31c", "property": "band gap under pressure", "method": {"name": "r²SCAN, from cells of slightly less and more volume with the shape and atoms relaxed, at 0 K", "program": "dft", "known_error": "In our tests of r²SCAN on nine mostly stiff crystals without moments, the gap's dE/d ln V was on average 1.0 eV from the measured one and its dE/dP 7 meV per GPa, though a soft crystal's error per GPa can be many times that."}, "notes": ["The slopes leave out spin–orbit coupling, which can change them.", "The remaining notes are on the crystal's structure and ground state.", "In a wide-gap oxide of Ti, V, Nb, Ta, Mo or W, the gap in r²SCAN is typically 0 to 15% below the measured edge of absorption, by our tests."], "caution": "The crystal's structure or ground state is in some doubt; see the notes after the results.", "values": {"gap_slope_with_pressure_meV_per_GPa": 19.2, "gap_slope_with_log_volume_eV": -2.68, "least_direct_gap_slope_with_log_volume_eV": -3.34, "hydrostatic_bulk_modulus_GPa": 140}, "structure": {"cell": {"a": 5.226, "c": 10.372}, "sites": [["La", "2b", 0, 0, 0], ["Ti", "2c", "1/3", "2/3", 0.25], ["Sb", "2d", "2/3", "1/3", 0.25], ["O", "12i", 0.002, 0.3754, 0.1445]], "relaxed_in": "r²SCAN", "starting_structure": "a calculated one from the Alexandria database"}, "ground_state": {"method": "r²SCAN", "program": "dft", "energy_above_hull_meV_per_atom": 8, "band_gap_eV": 3.57, "band_gap_with_spin_orbit_eV": 3.57, "magnetic_order": "none"}, "notes_on_the_results": {"notes": ["With 2% less and more volume (steps of 0.02 in ln V), and the shape and atoms relaxed, the pressure changes by +2.90 and −2.69 GPa, which is a bulk modulus of 140 GPa. Each 1% of volume changes a by 0.22% and c by 0.57%.", "The r²SCAN gap changes by +53 meV when squeezed and by −55 meV when stretched, so dE/d ln V is −2.68 eV and dE/dP is 19.2 meV per GPa.", "The least direct gap changes by +67 meV when squeezed and by −67 meV when stretched, so its dE/d ln V is −3.34 eV and its dE/dP is 23.9 meV per GPa.", "The remaining notes are on the crystal's structure and ground state.", "The crystal lies 8 meV per atom above another structure of this formula, one built by analogy with a form of LaTiTaO₆, in space group Pna2_1."]}, "run_times": {"this_property": ["r²SCAN relaxation in a fixed cell, 5 runs (18 atoms, 196 k-points): from 9 s (2 steps) to 16 s (4 steps) on 16 vCPUs (AMD EPYC), summing to 61 s.", "r²SCAN single point with band energies, 3 runs (18 atoms, 48 k-points): from 11 s (bands at 30 k-points) to 14 s (bands at 32 k-points) on 4 vCPUs (AMD EPYC), summing to 37 s.", "Together these used 19 vCPU-minutes."]}}